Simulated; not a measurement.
{"formula": "MgAu8Al2", "space_group": "C2/m", "property": "Mössbauer parameters", "of": {"nucleus": "197Au"}, "method": {"name": "r²SCAN", "program": "dft", "known_error": "Those of linear gold(I) were 11 to 38% too small, and those of square-planar gold(III) up to 1.9 mm/s off, most of all where the measured one is near zero."}, "notes": ["Spin–orbit coupling is left out, which can move the gradients at and beside Au. In our tests it moved some heavy elements' by next to nothing, and Bi's in Bi₂Se₃ by over half."], "caution": "Some of these results are doubtful; see the notes after them.", "values": {"sites": {"Au1": {"isomer_shift_mm_per_s": null, "quadrupole_splitting_mm_per_s": 0.99, "Vzz_1e21_V_per_m2": 9.26, "asymmetry": 0.15, "Vzz_axis": "at 56° to its shortest bond (to Al)"}, "Au2": {"isomer_shift_mm_per_s": null, "quadrupole_splitting_mm_per_s": 0.4, "Vzz_1e21_V_per_m2": 3.64, "asymmetry": 0.45, "Vzz_axis": "along its bonds to Au and Mg"}, "Au3": {"isomer_shift_mm_per_s": null, "quadrupole_splitting_mm_per_s": 1.39, "Vzz_1e21_V_per_m2": 12.5, "asymmetry": 0.53, "Vzz_axis": "at 53° to its shortest bond (to Al)"}, "Au4": {"isomer_shift_mm_per_s": null, "quadrupole_splitting_mm_per_s": 0.69, "Vzz_1e21_V_per_m2": 6.14, "asymmetry": 0.6, "Vzz_axis": "at 47° to its shortest bond (to Al)"}}}, "structure": {"cell": {"a": 14.621, "b": 4.074, "c": 6.629, "beta": 109.49}, "sites": [["Mg", "2a", 0, 0, 0], ["Au", "4i", 0.1076, 0, 0.4633], ["Au", "4i", 0.1758, 0, 0.9265], ["Au", "4i", 0.3461, 0, 0.7792], ["Au", "4i", 0.4612, 0, 0.2679], ["Al", "4i", 0.2855, 0, 0.3371]], "relaxed_in": "r²SCAN", "starting_structure": "a calculated one from the Alexandria database"}, "ground_state": {"method": "r²SCAN", "program": "dft", "energy_above_hull_meV_per_atom": 15, "magnetic_order": "none"}, "notes_on_the_results": {"notes": ["The parameters are for atoms at rest. Velocities are for the γ ray of 77.3 keV. The splitting has the sign of eQVzz, for the ground level's tabulated quadrupole moment Q of +547 mb (Stone, IAEA, INDC(NDS)-0833, 2021). A site's number counts its element's sites in the structure's order.", "At Au1 the isomer shift comes out as +1.37 mm/s.", "At Au2 the isomer shift comes out as +0.90 mm/s.", "At Au2, a coarser mesh of k-points changes the quadrupole splitting by 0.03 mm/s.", "At Au3 the isomer shift comes out as +1.40 mm/s.", "At Au4 the isomer shift comes out as +1.04 mm/s.", "At Au4, a coarser mesh of k-points changes the quadrupole splitting by 0.04 mm/s.", "By Löwdin's projections in the DFT code, Au1's d orbitals hold 9.69 electrons, and dxy + dx²−y² − (dxz + dyz)/2 − dz² is −0.02, with z along the axis of Vzz; Au3's d orbitals hold 9.70 electrons, and dxy + dx²−y² − (dxz + dyz)/2 − dz² is −0.02, with z along the axis of Vzz; Au4's d orbitals hold 9.76 electrons, and dxy + dx²−y² − (dxz + dyz)/2 − dz² is −0.02, with z along the axis of Vzz. These counts move charge from anions to cations, so they compare only between sites with like neighbours, and to about 0.03 electron. A positive imbalance makes Vzz more positive, but uneven p orbitals, which aren't counted, often outweigh it.", "The isomer shift is against a source in Pt, from the density at the nucleus by a straight line that is fitted to the measured shifts of 12 sites. It misses those by nearly a fifth of their range, so the shift isn't given as a value."]}, "run_times": {"this_property": ["r²SCAN single point with electric field gradients (11 atoms, 1,024 k-points): 6.9 min on 4 vCPUs (Intel Xeon).", "r²SCAN single point with electric field gradients on a coarser k-mesh as a check (11 atoms, 512 k-points): 94 s on 4 vCPUs (Intel Xeon).", "r²SCAN single point (11 atoms, 512 k-points): 18 s on 16 vCPUs (AMD EPYC).", "Together these used 39 vCPU-minutes."]}}